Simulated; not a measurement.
{"formula": "Ca2Fe2O5", "space_group": "Fmmm", "property": "effective masses", "method": {"name": "r²SCAN+U without spin–orbit coupling or phonons, as the bare bands' conductivity masses, averaged over each edge's carriers at 300 K", "program": "The DFT code and BoltzTraP2 26.3.1"}, "notes": ["A carrier's mass is the harmonic mean over directions.", "The distance to the next band is the least at one k-point, among the states within 0.1 eV of the edge.", "The moments are held in their order, which a real crystal may have lost at 300 K. Another order, even of nearly the same energy, can halve or double a heavy mass.", "Values are capped at 50 mₑ. A heavier mass is only rough, and the interpolation's noise can make it far too light.", "These masses can depend strongly on the U, and with the same U two codes differed by a quarter in one of our tests. Real carriers in such a crystal may hop as small polarons, which are left out.", "The remaining notes are on the crystal's structure and ground state.", "In our tests on oxides, the gap in r²SCAN with a U missed measured ones by 0.5 eV on average, and was about as often too wide as too narrow.", "r²SCAN+U can choose the wrong magnetic order, or give one to a crystal that really has none."], "caution": "Some of these results are doubtful; see the notes after them.", "values": {"electron_mass_mₑ": 4.6, "electron_masses_by_direction_mₑ": {"along a": 3.5, "along b": 4.9, "along c": 6.3}, "electron_density_of_states_mass_mₑ": 3.4, "effective_density_of_conduction_states_at_300_K_per_cm3": 1.6e+20, "distance_to_the_next_conduction_band_of_its_spin_eV": 0.0, "hole_mass_mₑ": 0.77, "hole_masses_by_direction_mₑ": {"along b": 0.49, "along a": 0.53, "along c": "over 50"}, "hole_density_of_states_mass_mₑ": 2.9, "effective_density_of_valence_states_at_300_K_per_cm3": 1.3e+20, "distance_to_the_next_valence_band_of_its_spin_eV": 0.0}, "structure": {"cell": {"a": 7.761, "b": 7.92, "c": 14.671}, "sites": [["Ca", "16m", 0, 0.2218, 0.1441], ["Fe", "8d", 0.25, 0, 0.25], ["Fe", "8g", 0.3177, 0, 0], ["O", "8f", 0.25, 0.25, 0.25], ["O", "8h", 0, 0.3305, 0], ["O", "8i", 0, 0, 0.2704], ["O", "16n", 0.2011, 0, 0.1093]], "relaxed_in": "r²SCAN+U (U = 2.5 eV on Fe)", "starting_structure": "a calculated one from the Alexandria database"}, "ground_state": {"method": "r²SCAN+U", "program": "dft", "energy_above_hull_meV_per_atom": 18, "magnetic_order": "antiferromagnetic"}, "notes_on_the_results": {"notes": ["Holes: 0.49 mₑ along b, 0.53 along a and 300 along c, with a harmonic mean of 0.77. Their density-of-states mass, with all bands and valleys, is 2.93 mₑ. At the edge's own wavevector, the next band of its spin lies 0.01 eV lower. Among the states within 0.1 eV of the edge, that vertical distance falls to zero.", "The magnetic cell is twice as large as the crystal's primitive cell. That folds the bands, so the next band can be the same one, brought from another wavevector.", "The remaining notes are on the crystal's structure and ground state.", "The crystal lies 18 meV per atom above another structure of this formula, a measured one (COD 7229416) in space group Pnma."], "on_the_method": {"known_error": "We have no test on magnets or on bands as narrow as its electrons', whose masses depend strongly on the functional and the U, and whose real carriers often hop as small polarons."}}, "run_times": {"this_property": ["r²SCAN+U single point with band energies, 5 runs (36 atoms, 100 k-points, spin-polarised): from 37 s (bands at 34 k-points) to 2.7 min (bands at 320 k-points) on 16 vCPUs (AMD EPYC), summing to 9.2 min.", "BoltzTraP2, band interpolation and Boltzmann transport (36 atoms, 16 bands, 374 irreducible k-points): 6 s on 4 vCPUs (AMD EPYC).", "Together these used 2.4 vCPU-hours."]}}